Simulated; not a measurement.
{"formula": "EuGeF6", "space_group": "Fm-3m", "property": "band gap", "method": {"name": "HSE06, without phonons or spin–orbit coupling", "program": "our DFT code", "known_error": "In our tests on three rock-salt chalcogenides of divalent europium, HSE06's gap was 1 to 1.5 eV narrower than the measured one, and we have no test on its other compounds."}, "notes": ["With divalent europium this gap depends on the code: VASP's is usually about 0.3 eV narrower than our DFT code's.", "HSE06 with spin–orbit coupling isn't set up here for magnets.", "The remaining notes are on the crystal's structure and ground state.", "r²SCAN can make the volume of a compound of divalent Eu 5% too small.", "Going by its formulas, the lowest mixture of competing phases holds more trivalent Eu than the crystal does. r²SCAN binds that ion too weakly, and so puts the crystal too low against that mixture, by up to about 50 meV per atom.", "r²SCAN puts europium's filled 4f states too high, so the real gap may be much wider than r²SCAN's.", "r²SCAN can choose the wrong magnetic order, or give one to a crystal that really has none."], "structure": {"cell": {"a": 8.434}, "sites": [["Eu", "4a", 0, 0, 0], ["Ge", "4b", 0.5, 0.5, 0.5], ["F", "24e", 0.2862, 0, 0]], "relaxed_in": "r²SCAN", "starting_structure": "a calculated one, made by putting other elements into a structure from the Materials Project or the Crystallography Open Database and relaxing it with the learned potential PET-OMat"}, "values": {"band_gap_eV": 2.44, "gap_type": "direct", "valence_top_at": "Γ", "conduction_bottom_at": "Γ", "least_direct_gap_eV": 2.44, "band_gap_with_spin_orbit_eV": null}, "ground_state": {"method": "r²SCAN", "program": "our DFT code", "energy_above_hull_meV_per_atom": 42, "band_gap_eV": 0.24, "magnetic_order": "ferromagnetic"}, "notes_on_the_results": {"notes": ["Both edges belong to the majority spin.", "The valence bands are as high at L, to within 0.01 eV.", "The remaining notes are on the crystal's structure and ground state.", "Another structure of this formula, one built by analogy with a form of BaGeF₆, in space group R-3m, lies 39 meV per atom below the crystal."]}, "run_times": {"this_property": ["Our DFT code, HSE06 single point with band energies (8 atoms, 4×4×4 k-mesh, bands at 1 k-point, spin-polarised): 9 s on 16 vCPUs (AMD EPYC)."]}}